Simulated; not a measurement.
{"formula": "KCu2TeCl8", "space_group": "P-1", "property": "effective masses", "method": {"name": "r²SCAN+rVV10 without spin–orbit coupling or phonons, as the bare bands' conductivity masses, averaged over each edge's carriers at 300 K", "program": "The DFT code and BoltzTraP2 26.3.1"}, "notes": ["A carrier's mass is the harmonic mean over directions.", "The distance to the next band is the least at one k-point, among the states within 0.1 eV of the edge.", "The moments are held in their order, which a real crystal may have lost at 300 K. Another order, even of nearly the same energy, can halve or double a heavy mass.", "Values are capped at 50 mₑ. A heavier mass is only rough, and the interpolation's noise can make it far too light.", "The remaining notes are on the crystal's structure and ground state.", "r²SCAN binds monovalent Cu in halides too weakly against divalent Cu and the metal, by 0.3 to 0.5 eV for each Cu atom in our tests against measurement. So it makes the real CuCl, CuBr and CuI unstable, and halides with less Cu too stable.", "Without a U, the gap in r²SCAN+rVV10 of a compound with moments on an open d shell can be several times too narrow.", "r²SCAN+rVV10 can choose the wrong magnetic order, or give one to a crystal that really has none."], "caution": "Some of these results are doubtful; see the notes after them.", "structure": {"cell": {"a": 6.125, "b": 6.529, "c": 8.498, "alpha": 70.86, "beta": 80.32, "gamma": 82.25}, "sites": [["K", "1a", 0, 0, 0], ["Cu", "2i", 0.4766, 0.5251, 0.8212], ["Te", "1g", 0, 0.5, 0.5], ["Cl", "2i", 0.0943, 0.5062, 0.7862], ["Cl", "2i", 0.1509, 0.8616, 0.3491], ["Cl", "2i", 0.3825, 0.2978, 0.4426], ["Cl", "2i", 0.4909, 0.7703, 0.9584]], "relaxed_in": "r²SCAN+rVV10", "starting_structure": "a calculated one from the Alexandria database"}, "values": {"electron_mass_mₑ": 6.7, "electron_masses_by_direction_mₑ": {"along [10−1]": 2.4, "at 13° from b": 33, "at 19° from [1−11]": "over 50"}, "electron_density_of_states_mass_mₑ": 8.6, "effective_density_of_conduction_states_at_300_K_per_cm3": 6.3e+20, "distance_to_the_next_conduction_band_of_its_spin_eV": 1.62, "hole_mass_mₑ": 2.0, "hole_masses_by_direction_mₑ": {"at 8° from [10−1]": 0.84, "at 10° from [101]": 3.5, "normal to the ac plane": "over 50"}, "hole_density_of_states_mass_mₑ": 2.9, "effective_density_of_valence_states_at_300_K_per_cm3": 1.3e+20, "distance_to_the_next_valence_band_of_its_spin_eV": 0.29}, "ground_state": {"method": "r²SCAN+rVV10", "program": "dft", "energy_above_hull_meV_per_atom": 53, "magnetic_order": "antiferromagnetic"}, "notes_on_the_results": {"notes": ["Electrons: 2.42 mₑ along [10−1], 33.0 at 13° from b and 180 at 19° from [1−11], with a harmonic mean of 6.69. Their density-of-states mass, with all bands and valleys, is 8.59 mₑ. At the edge's own wavevector, the next band of its spin lies 2.05 eV higher. Among the states within 0.1 eV of the edge, that vertical distance falls to about 1.62 eV.", "Holes: 0.84 mₑ at 8° from [10−1], 3.53 at 10° from [101] and 720 normal to the ac plane, with a harmonic mean of 2.03. Their density-of-states mass, with all bands and valleys, is 2.92 mₑ. At the edge's own wavevector, the next band of its spin lies 0.47 eV lower. Among the states within 0.1 eV of the edge, that vertical distance falls to about 0.29 eV.", "The gap of these bands, 0.30 eV, is well under HSE06's, 0.89, but HSE06 can overstate the gaps of such compounds, so either may be the nearer.", "The magnetic cell is twice as large as the crystal's primitive cell. That folds the bands, so the next band can be the same one, brought from another wavevector."], "on_the_method": {"known_error": "We have no test on magnets or on bands as narrow as its electrons', whose masses depend strongly on the functional, and whose real carriers often hop as small polarons."}}, "run_times": {"this_property": ["r²SCAN+rVV10 single point with band energies, 6 runs (24 atoms, 72 k-points, spin-polarised): from 34 s (bands at 53 k-points) to 5.6 min (bands at 320 k-points) on 16 vCPUs, summing to 16 min.", "BoltzTraP2, band interpolation and Boltzmann transport (24 atoms, 8 bands, 487 irreducible k-points): 4 s on 4 vCPUs (AMD EPYC).", "Together these used 4.2 vCPU-hours."]}}